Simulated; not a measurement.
{"formula": "CuTa2Te4", "space_group": "Pm", "property": "plasma frequency and Fermi velocity", "method": {"name": "r²SCAN", "program": "The DFT code and BoltzTraP2 26.3.1", "known_error": "In our tests on 28 metals, its plasma frequencies missed the measured ones by 13% in the median and were mostly too high, most of all in the magnets Fe and FeSn, at 1.7 and 2.6 times the measured."}, "notes": ["BoltzTraP2 interpolated the bands from 885 irreducible k-points. The sums over the Fermi surface are at 300 K, without spin–orbit coupling. The plasma frequency is Drude's, unscreened. All electrons are taken to have one mean free path λ, which isn't calculated. Correlations that make electrons heavier are left out."], "values": {"plasma_frequency_eV": 2.25, "rms_fermi_velocity_1e5_m_per_s": 3.41, "resistivity_times_mean_free_path_1e-16_ohm_m2": 35.9, "lowest_plasma_frequency_eV": 1.53, "highest_plasma_frequency_eV": 3.15, "resistivity_times_mean_free_path_along_best_axis_1e-16_ohm_m2": 19.9, "resistivity_times_mean_free_path_along_worst_axis_1e-16_ohm_m2": 67.1}, "structure": {"cell": {"a": 6.704, "b": 3.689, "c": 7.346, "beta": 107.94}, "sites": [["Cu", "1a", 0, 0, 0], ["Ta", "1a", 0.2236, 0, 0.4233], ["Ta", "1b", 0.5843, 0.5, 0.4112], ["Te", "1a", 0.4044, 0, 0.1277], ["Te", "1a", 0.9002, 0, 0.6313], ["Te", "1b", 0.4144, 0.5, 0.7042], ["Te", "1b", 0.9055, 0.5, 0.2103]], "relaxed_in": "r²SCAN", "starting_structure": "a calculated one, made by putting other elements into a structure from the Materials Project or the Crystallography Open Database and relaxing it with the learned potential PET-OMat"}, "ground_state": {"method": "r²SCAN", "program": "dft", "energy_above_hull_meV_per_atom": 49, "magnetic_order": "none"}, "notes_on_the_results": {"notes": ["The plasma frequency is 3.15 eV along b, 1.72 along a and 1.53 normal to the ab plane, with a root mean square of 2.25. On their own k-mesh, these sums have 0.41 states per eV and atom at the Fermi level.", "The resistivity times λ is 19.9 × 10⁻¹⁶ Ω m² along b, 54.5 at 8° from a and 67.1 at 8° from the normal to the ab plane, with a harmonic mean of 35.9."]}, "run_times": {"this_property": ["r²SCAN single point with band energies, 5 runs (7 atoms, 270 k-points): from 11 s (bands at 125 k-points) to 25 s (bands at 885 k-points) on 16 vCPUs (AMD EPYC), summing to 95 s.", "BoltzTraP2, band interpolation and Boltzmann transport, 3 runs (7 atoms, 4 bands): from 3 s (125 irreducible k-points) to 6 s (885 irreducible k-points) on 4 vCPUs (AMD EPYC), summing to 12 s.", "Together these used 26 vCPU-minutes."]}}